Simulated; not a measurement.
{"formula": "CuScO2", "space_group": "R-3m", "property": "surface energy and band edges", "of": {"face": "(0 1 -1 5)", "termination": "half a plane of Cu, with ScO2 at 1.08 Å beneath it as cut"}, "method": {"name": "r²SCAN on a slab, with HSE06 for the band edges that are marked so", "program": "dft", "known_error": "In our tests on ten faces, ionisation energies were on average 0.4 eV off in HSE06 and 0.8 in r²SCAN, and up to 1.1 and 1.7 too low (MgO), and seven faces' affinities 0.3 and 0.4 eV off on average, and up to 0.9 and 1.2; the surface energy is untested."}, "notes": ["The band edges are the crystal's own, and leave out the face's states in the gap.", "The cut leaves half of one plane on each side, and a face that ends in a whole plane can have very different values.", "The cut breaks 8.5 Sc–O (2.12 Å) and 4.2 Cu–O (1.82 Å) bonds per nm², for the two new faces together.", "The slab is bare and stoichiometric. A learned potential (PET-OMat) chose its cut and starting positions, from which r²SCAN relaxed it, with its middle held. A reconstruction may have been missed.", "The remaining notes are on the crystal's structure and ground state.", "r²SCAN binds monovalent Cu in oxides too weakly against divalent Cu and the metal, by about 0.1 eV for each Cu atom in our test against measurement. So it makes Cu₂O unstable against CuO and Cu, though the real one is stable.", "r²SCAN puts Cu's and Ag's filled d levels too high, so such a compound's gap is typically 0.8 to 1.5 eV too narrow, and can close."], "values": {"surface_energy_J_per_m2": 1.25, "ionisation_energy_eV": 4.56, "electron_affinity_eV": 2.09, "ionisation_energy_hse06_eV": 5.16, "electron_affinity_hse06_eV": 1.56, "gap_at_face_eV": 1.76, "empty_surface_states_below_conduction_bottom_eV": 0.71, "tensile_surface_stress_averaged_over_directions_N_per_m": 0.8, "outer_atoms_move_out_from_slab_middle_A": {"Cu": -0.85}}, "structure": {"cell": {"a": 3.216, "c": 17.031}, "sites": [["Cu", "3a", 0, 0, 0], ["Sc", "3b", 0, 0, 0.5], ["O", "6c", 0, 0, 0.107]], "relaxed_in": "r²SCAN", "starting_structure": "a measured one from the Crystallography Open Database", "slab": {"atoms": 80, "thickness_A": 21.6, "surface_cell": {"a": 6.43, "b": 7.51, "gamma": 77.6}}}, "ground_state": {"method": "r²SCAN", "program": "dft", "energy_above_hull_meV_per_atom": 12, "magnetic_order": "none"}, "notes_on_the_results": {"notes": ["Another cut of this face gives 1.29 J/m²."]}, "run_times": {"this_property": ["The learned potential PET-OMat, first guess at the structure, which DFT may not use (4 atoms): 9 s on 4 vCPUs (AMD EPYC).", "The learned potential PET-OMat, screening and relaxations of candidate slabs, 3 runs (at most 128 atoms): from 27 s (1 face) to 2.0 min (12 faces) on 16 vCPUs (Intel Xeon), summing to 3.3 min.", "r²SCAN relaxation in a fixed cell, 8 runs (cell with vacuum): from 22 s (28 atoms, 9 k-points, 4 steps) to 5.8 min (56 atoms, 10 k-points, 6 steps) on 16 vCPUs, summing to 22 min.", "r²SCAN single point, 9 runs: from 7 s (4 atoms, 240 k-points) to 2.3 min (56 atoms, 4 k-points, cell with vacuum) on 4 vCPUs, summing to 6.9 min.", "r²SCAN single point, 7 runs (cell with vacuum): from 17 s (56 atoms, 4 k-points) to 2.6 min (80 atoms, 12 k-points) on 16 vCPUs, summing to 8.4 min.", "r²SCAN single point with band energies, 4 runs (cell with vacuum): from 61 s (32 atoms, 28 k-points, bands at 37 k-points) to 4.1 min (80 atoms, 12 k-points, bands at 20 k-points) on 16 vCPUs, summing to 11 min.", "r²SCAN single point with band energies (4 atoms, 196 k-points, bands at 1 k-point): 3 s on 4 vCPUs (Intel Xeon).", "HSE06 single point with band energies, 2 runs (4 atoms, 196 k-points): 11 s (bands at 1 k-point) and 16 s (bands at 3 k-points) on 16 vCPUs.", "HSE06 single point, 4 runs (cell with vacuum): from 2.0 min (24 atoms, 12 k-points) to 12 min (56 atoms, 4 k-points) on 16 vCPUs, summing to 28 min.", "Together these used 20 vCPU-hours.", "These runs were for 4 cuts of its faces together."]}}